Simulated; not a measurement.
{"formula": "Ag2HgGeSe4", "space_group": "I-42m", "property": "surface energy and work function", "of": {"face": "(1 0 1)", "termination": "half a plane of Hg, with Se at 0.81 Å beneath it as cut"}, "method": {"name": "r²SCAN+rVV10 on a slab", "program": "dft"}, "notes": ["The cut leaves half of one plane on each side, and a face that ends in a whole plane can have very different values.", "The cut breaks 5.1 Ag–Se (2.61 Å) and 5.1 Hg–Se (2.69 Å) bonds per nm², for the two new faces together.", "The slab is bare and stoichiometric. A learned potential (PET-OMat) chose its cut and starting positions, from which r²SCAN+rVV10 relaxed it.", "The values leave out spin–orbit coupling.", "The remaining notes are on the crystal's structure and ground state.", "r²SCAN+rVV10 puts Cu's and Ag's filled d levels too high, so such a compound's gap is typically 0.6 to 1.1 eV too narrow, and can close."], "caution": "Some of these results are doubtful; see the notes after them.", "structure": {"cell": {"a": 5.889, "c": 12.052}, "sites": [["Ag", "4d", 0, 0.5, 0.25], ["Hg", "2a", 0, 0, 0], ["Ge", "2b", 0, 0, 0.5], ["Se", "8i", 0.2273, 0.2273, 0.38]], "relaxed_in": "r²SCAN+rVV10", "starting_structure": "a calculated one, made by putting other elements into a structure from the Materials Project or the Crystallography Open Database and relaxing it with the learned potential PET-OMat", "slab": {"atoms": 48, "thickness_A": 15.9, "surface_cell": {"a": 5.89, "b": 13.41, "gamma": 90.0}}}, "values": {"surface_energy_J_per_m2": null, "work_function_eV": null}, "ground_state": {"method": "r²SCAN+rVV10", "program": "dft", "energy_above_hull_meV_per_atom": 23, "magnetic_order": "none"}, "notes_on_the_results": {"notes": ["More than 3.5 Å below the face, neighbouring atoms move 0.7 Å against each other as the slab relaxes, so it may no longer be a piece of this crystal. So its figures are unreliable, and none is given as a value."], "on_the_method": {"known_error": "None applies, since it gives no value."}}, "run_times": {"this_property": ["The learned potential PET-OMat, first guess at the structure, which DFT may not use (8 atoms): 9 s on 4 vCPUs (AMD EPYC).", "The learned potential PET-OMat, screening and relaxations of candidate slabs, 3 runs (at most 112 atoms): from 53 s (1 face) to 3.5 min (13 faces) on 16 vCPUs, summing to 5.9 min.", "r²SCAN+rVV10 relaxation in a fixed cell (24 atoms, 49 k-points, cell with vacuum, 5 steps): 2.9 min on 4 vCPUs (Intel Xeon Platinum 8488C).", "r²SCAN+rVV10 relaxation in a fixed cell, 3 runs (cell with vacuum): from 2.8 min (24 atoms, 25 k-points, 10 steps) to 7.6 min (48 atoms, 20 k-points, 7 steps) on 16 vCPUs (Intel Xeon), summing to 15 min.", "r²SCAN+rVV10 single point, 3 runs: from 2.6 min (8 atoms, 1,100 k-points) to 9.9 min (24 atoms, 100 k-points, cell with vacuum) on 4 vCPUs, summing to 17 min.", "r²SCAN+rVV10 single point, 5 runs: from 47 s (8 atoms, 1,024 k-points) to 5.4 min (48 atoms, 40 k-points, cell with vacuum) on 16 vCPUs, summing to 14 min.", "r²SCAN+rVV10 single point with band energies (24 atoms, 100 k-points, bands at 28 k-points, cell with vacuum): 7.0 min on 4 vCPUs (Intel Xeon Platinum 8175M).", "r²SCAN+rVV10 single point with band energies, 2 runs (cell with vacuum): 2.7 min (24 atoms, 64 k-points, bands at 20 k-points) and 4.6 min (48 atoms, 40 k-points, bands at 17 k-points) on 16 vCPUs (Intel Xeon).", "Together these used 13 vCPU-hours.", "These runs were for 4 cuts of its faces together."]}}